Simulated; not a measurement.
{"formula": "UNi2B2C", "space_group": "I4/mmm", "property": "surface energy and work function", "of": {"face": "(0 0 1)", "terminations": ["UC, with B at 1.51 Å beneath it as cut", "B, with 2 Ni at 1.09 Å beneath it as cut"]}, "method": {"name": "r²SCAN on a slab", "program": "dft", "known_error": "In our r²SCAN tests on four faces of Fe and Ni, work functions were 0.25 to 1.0 eV too low, and Fe's mean surface energy matched measurement; other magnets' are untested."}, "notes": ["The slab was started in the crystal's magnetic order, and no other was tried at the face.", "Its f electrons can settle in other orbitals than the crystal's, which isn't checked directly. In our tests that moved a metal's surface energy by about 0.1 J/m², and made an oxide's far too high.", "The surface stress is rough: in our test on one face of a metal, it went from 0.8 to 1.9 N/m with the mesh and the thickness.", "The moments are sizes, for each element's outermost atoms, however deep those lie. Each is within a sphere whose radius is about 0.4 of its atom's shortest bond, so a change in that bond at the face changes the value by that alone.", "The slab's two sides differ, so its energy and stress are their means, and any pair of numbers is in the order of the terminations.", "The slab is bare and stoichiometric. A learned potential (PET-OMat) chose its cut and starting positions, from which r²SCAN relaxed it, with its middle held. A reconstruction may have been missed, and no other thickness was tried.", "The values leave out spin–orbit coupling.", "The remaining notes are on the crystal's structure and ground state.", "A partly filled 5f shell has several states in r²SCAN, and a calculation can end in one that is up to 0.1 eV per atom above the lowest, with another gap and another ranking of the magnetic orders. In our tests, r²SCAN's volumes for metals with moments on uranium ran from 4% too small to 7% too large.", "DFT can miss strong correlation in the 5f bands of uranium, so the real states at the Fermi level may be quite different.", "r²SCAN can give a metal moments that are too large, or that the real one lacks, and can choose the wrong order."], "caution": "Some of these results are doubtful; see the notes after them.", "values": {"mean_surface_energy_J_per_m2": 2.14, "work_function_eV": [3.23, 5.64], "mean_tensile_surface_stress_averaged_over_directions_N_per_m": 1.2, "outer_atoms_move_out_from_slab_middle_A": [{"U": -0.12, "C": 0.1}, {"B": -0.32}], "moment_within_spheres_of_topmost_atoms_μB": [{"U": 1.67}, {"U": 1.63}], "their_moment_within_spheres_in_the_crystal_μB": [{"U": 1.63}, {"U": 1.63}]}, "structure": {"cell": {"a": 3.521, "c": 10.411}, "sites": [["U", "2a", 0, 0, 0], ["Ni", "4d", 0, 0.5, 0.25], ["B", "4e", 0, 0, 0.3549], ["C", "2b", 0, 0, 0.5]], "relaxed_in": "r²SCAN", "starting_structure": "a calculated one from the Materials Project", "slab": {"atoms": 24, "thickness_A": 10.4, "surface_cell": {"a": 3.49, "b": 7.11, "gamma": 90.0}}}, "ground_state": {"method": "r²SCAN", "program": "dft", "energy_above_hull_meV_per_atom": 0, "magnetic_order": "antiferromagnetic"}, "notes_on_the_results": {"notes": ["Those differ slightly, which adds to the error of any difference between the runs, and can by itself fail a check.", "The cut breaks 32.3 U–Ni (3.13 to 3.16 Å) and 8.1 B–C (1.51 Å) bonds per nm², besides 32.3 U–B (2.91 to 2.92 Å) contacts, for the two new faces together.", "The remaining notes are on the crystal's structure and ground state.", "The ground state's moments on uranium are the spins alone, without the orbital moments that spin–orbit coupling brings. The real moments on uranium, and their order, may be quite different, and in many such metals they vanish.", "In its magnetic order, a distortion strains the crystal by up to 0.9%, which is averaged out in the structure that is given."]}, "run_times": {"this_property": ["The learned potential PET-OMat, first guess at the structure, which DFT may not use (12 atoms): 8 s on 4 vCPUs (AMD EPYC).", "The learned potential PET-OMat, screening and relaxations of candidate slabs, 3 runs (at most 96 atoms): from 95 s (1 face) to 7.3 min (12 faces) on 16 vCPUs (AMD EPYC), summing to 10 min.", "r²SCAN relaxation in a fixed cell, 3 runs (spin-polarised, cell with vacuum): from 62 s (24 atoms, 66 k-points, 4 steps) to 6.0 min (48 atoms, 42 k-points, 6 steps) on 16 vCPUs (AMD EPYC), summing to 12 min.", "r²SCAN single point, 7 runs (spin-polarised): from 55 s (12 atoms, 1,664 k-points) to 9.0 min (60 atoms, 64 k-points, cell with vacuum) on 16 vCPUs (AMD EPYC), summing to 23 min.", "r²SCAN relaxation in a fixed cell (24 atoms, 121 k-points, spin-polarised, cell with vacuum, 7 steps): 20 min on 16 vCPUs (AMD EPYC).", "r²SCAN single point, with its SCF unconverged (24 atoms, 256 k-points, spin-polarised, cell with vacuum): 24 min on 16 vCPUs (AMD EPYC).", "r²SCAN single point (24 atoms, 256 k-points, spin-polarised, cell with vacuum): 32 min on 32 vCPUs (AMD EPYC).", "Together these used 41 vCPU-hours.", "These runs were for 4 cuts of its faces together."]}}